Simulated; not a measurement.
{"formula": "Sr5(AsO4)3F", "space_group": "P6_3/m", "property": "band gap", "method": {"name": "HSE06, without phonons or spin–orbit coupling, but for the values that name the coupling", "program": "dft"}, "notes": ["HSE06's band edges were sought on its k-mesh, at points where the ground state's bands lie at or near their edges, and where its own levels pointed to a narrower gap. So a place that symmetry doesn't fix is usually taken from those bands, and is only rough.", "Coordinates of k are in the reciprocal axes of the conventional cell."], "structure": {"cell": {"a": 10, "c": 7.423}, "sites": [["Sr", "4f", "1/3", "2/3", 0.0008], ["Sr", "6h", 0.0104, 0.25, 0.25], ["As", "6h", 0.3997, 0.3684, 0.25], ["O", "6h", 0.1624, 0.6776, 0.25], ["O", "6h", 0.5299, 0.1251, 0.25], ["O", "12i", 0.0914, 0.3433, 0.5675], ["F", "2a", 0, 0, 0.25]], "relaxed_in": "r²SCAN", "starting_structure": "a measured one from the Crystallography Open Database"}, "values": {"band_gap_eV": 6.1, "gap_type": "indirect", "valence_top_at": "near k = (0.2, 0.07, 0)", "conduction_bottom_at": "Γ", "least_direct_gap_eV": 6.13, "least_direct_gap_at": "Γ", "band_gap_with_spin_orbit_eV": 6.1}, "ground_state": {"method": "r²SCAN", "program": "dft", "energy_above_hull_meV_per_atom": 0, "band_gap_eV": 4.95, "magnetic_order": "none"}, "notes_on_the_results": {"notes": ["At their nearest, the two edges' k-points lie 0.17 Å⁻¹ apart.", "Spin–orbit coupling doesn't change the gap in r²SCAN on this structure, and so is taken not to change HSE06's."], "on_the_method": {"known_error": "In our tests on 19 crystals other than halides to which it gave over 6 eV, HSE06 missed the measured gap, mostly an edge of absorption, by 0.65 eV on average, and was usually too narrow."}}, "run_times": {"this_property": ["HSE06 single point with band energies (42 atoms, 12 k-points, bands at 5 k-points): 66 s on 16 vCPUs (AMD EPYC).", "r²SCAN+SOC single point with band energies (42 atoms, 3×3×3 k-mesh, with a search for the band edges over many further k-points): 35 s on 16 vCPUs (AMD EPYC).", "Together these used 27 vCPU-minutes.", "Of these, the runs added for a study of the band edges with spin–orbit coupling (methods run: r²SCAN+SOC) used 9.3 vCPU-minutes.", "A calculation may also rest on runs that weren't added for it."]}}